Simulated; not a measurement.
{"series": "on α-cristobalite SiO₂(101) with 4.9 single silanols per nm²: first MI₄ binds at O–H and loses I as HI; and in this step an H atom takes the grafted group's I, as HI", "what_changes": "the central atom M", "about": "These values are gathered from the members' own records, and the series may have further members that aren't given here. A pair of members is compared in the methods that have both. The methods disagree on it if two put it in opposite orders, each by more than any stated margin, and it's otherwise too close to tell if one is within that margin. Signs are counted likewise. A percentage is null where the mean size is within the margin. Agreement between methods doesn't show that they're right.", "quantities": [{"quantity": "the largest rise on the whole way from the reactants to the products, any desorption included, in eV", "methods_and_checks": ["Plane-wave PAW DFT on slabs in VASP 6.6.1, with no zero-point terms. A learned potential proposed the structures, r²SCAN+rVV10 converged them, and any other method is a single point on those. This sort of step hasn't been checked against measurements. Where 17 of our saddles' energies from the gas were set against experiments, mostly for small molecules on silicon and metals, r²SCAN+rVV10 was off by 0.38 eV on average (70% of their mean size), and too low in 16. On the same structures the error was 0.30 eV (55%) in rev-vdW-DF2, 0.28 eV (51%) in RPBE. These checks, and any counts of repeated searches, are from calculations in our DFT code, another code. On our DFT code's structures for 81 cases, VASP's barriers and energies differed from that code's by a mean 0.016 eV in r²SCAN+rVV10 (1.4% of their mean size), by 0.009 eV or less in HSE06-D3(BJ) and RPBE (under 1%), and by 0.031 eV in rev-vdW-DF2 (3%). In the 38 quickest of 64 cases that were repeated whole, r²SCAN+rVV10's values differed by a median 0.013 eV (1%). But three of those searches ended with another path or site, and had values up to fourfold, or 1.5 eV, apart. RPBE has no dispersion term, so can put a state that dispersion binds, as it does a large adsorbed molecule, far too high. The methods' agreement is therefore also counted without it. A value “on a cluster” is a hybrid's on the slab, corrected to the named method on a cluster that is cut from it, and so isn't independent of that hybrid's."], "members": [{"member": "Ge", "note": "No saddle was found. Its radical was aimed by rule, with no wider search.", "r²SCAN+rVV10": 0.36, "CCSD(T) on a cluster": 0.41, "HSE06-D3(BJ)": 0.44, "rev-vdW-DF2": 0.35, "RPBE": 0.0, "ωB97M-V on a cluster": 0.41}, {"member": "Si", "note": "No saddle was found. Its radical was aimed by rule, with no wider search.", "r²SCAN+rVV10": 0.37, "CCSD(T) on a cluster": 0.4, "HSE06-D3(BJ)": 0.45, "rev-vdW-DF2": 0.36, "RPBE": 0.0, "ωB97M-V on a cluster": 0.42}], "agreement": {"margin": 0.03, "all methods but CCSD(T) on a cluster and RPBE and ωB97M-V on a cluster": {"on_each_member's_sign": {"agree": 2, "disagree": 0}, "on_each_pair's_order": {"agree": 0, "disagree": 0, "too_close_to_tell": 1}}, "all methods": {"on_each_member's_sign": {"agree": 0, "disagree": 0, "too_close_to_tell": 2}, "on_each_pair's_order": {"agree": 0, "disagree": 0, "too_close_to_tell": 1}}, "HSE06-D3(BJ) against r²SCAN+rVV10": {"on_each_member's_sign": {"agree": 2, "disagree": 0}, "on_each_pair's_order": {"agree": 0, "disagree": 0, "too_close_to_tell": 1}, "mean_difference": 0.08, "mean_absolute_difference_as_percent_of_the_mean_size": 21.9, "mean_absolute_difference_in_changes_between_members_as_percent_of_their_mean_size": null}, "rev-vdW-DF2 against r²SCAN+rVV10": {"on_each_member's_sign": {"agree": 2, "disagree": 0}, "on_each_pair's_order": {"agree": 0, "disagree": 0, "too_close_to_tell": 1}, "mean_difference": -0.01, "mean_absolute_difference_as_percent_of_the_mean_size": 2.7, "mean_absolute_difference_in_changes_between_members_as_percent_of_their_mean_size": null}, "CCSD(T) on a cluster against r²SCAN+rVV10": {"on_each_member's_sign": {"agree": 2, "disagree": 0}, "on_each_pair's_order": {"agree": 0, "disagree": 0, "too_close_to_tell": 1}, "mean_difference": 0.04, "mean_absolute_difference_as_percent_of_the_mean_size": 11.0, "mean_absolute_difference_in_changes_between_members_as_percent_of_their_mean_size": null}, "RPBE against r²SCAN+rVV10": {"on_each_member's_sign": {"agree": 0, "disagree": 0, "too_close_to_tell": 2}, "on_each_pair's_order": {"agree": 0, "disagree": 0, "too_close_to_tell": 1}, "mean_difference": -0.365, "mean_absolute_difference_as_percent_of_the_mean_size": 100.0, "mean_absolute_difference_in_changes_between_members_as_percent_of_their_mean_size": null}, "ωB97M-V on a cluster against r²SCAN+rVV10": {"on_each_member's_sign": {"agree": 2, "disagree": 0}, "on_each_pair's_order": {"agree": 0, "disagree": 0, "too_close_to_tell": 1}, "mean_difference": 0.05, "mean_absolute_difference_as_percent_of_the_mean_size": 13.7, "mean_absolute_difference_in_changes_between_members_as_percent_of_their_mean_size": null}}}, {"quantity": "the reaction energy, in eV", "methods_and_checks": ["Plane-wave PAW DFT on slabs in VASP 6.6.1, with no zero-point terms. A learned potential proposed the structures, r²SCAN+rVV10 converged them, and any other method is a single point on those. This sort of step hasn't been checked against measurements. Where 17 of our saddles' energies from the gas were set against experiments, mostly for small molecules on silicon and metals, r²SCAN+rVV10 was off by 0.38 eV on average (70% of their mean size), and too low in 16. On the same structures the error was 0.30 eV (55%) in rev-vdW-DF2, 0.28 eV (51%) in RPBE. These checks, and any counts of repeated searches, are from calculations in our DFT code, another code. On our DFT code's structures for 81 cases, VASP's barriers and energies differed from that code's by a mean 0.016 eV in r²SCAN+rVV10 (1.4% of their mean size), by 0.009 eV or less in HSE06-D3(BJ) and RPBE (under 1%), and by 0.031 eV in rev-vdW-DF2 (3%). In the 38 quickest of 64 cases that were repeated whole, r²SCAN+rVV10's values differed by a median 0.013 eV (1%). But three of those searches ended with another path or site, and had values up to fourfold, or 1.5 eV, apart. RPBE has no dispersion term, so can put a state that dispersion binds, as it does a large adsorbed molecule, far too high. The methods' agreement is therefore also counted without it. A value “on a cluster” is a hybrid's on the slab, corrected to the named method on a cluster that is cut from it, and so isn't independent of that hybrid's."], "members": [{"member": "Ge", "note": "Its radical was aimed by rule, with no wider search.", "r²SCAN+rVV10": -0.77, "HSE06-D3(BJ)": -0.55, "rev-vdW-DF2": -0.97, "RPBE": -1.2}, {"member": "Si", "note": "Its radical was aimed by rule, with no wider search.", "r²SCAN+rVV10": -0.14, "CCSD(T) on a cluster": -0.03, "HSE06-D3(BJ)": -0.01, "rev-vdW-DF2": -0.28, "RPBE": -0.61, "ωB97M-V on a cluster": -0.02}], "agreement": {"margin": 0.03, "all methods but RPBE and CCSD(T) on a cluster and ωB97M-V on a cluster": {"on_each_member's_sign": {"agree": 1, "disagree": 0, "too_close_to_tell": 1}, "on_each_pair's_order": {"agree": 1, "disagree": 0}}, "all methods": {"on_each_member's_sign": {"agree": 1, "disagree": 0, "too_close_to_tell": 1}, "on_each_pair's_order": {"agree": 1, "disagree": 0}}, "HSE06-D3(BJ) against r²SCAN+rVV10": {"on_each_member's_sign": {"agree": 1, "disagree": 0, "too_close_to_tell": 1}, "on_each_pair's_order": {"agree": 1, "disagree": 0}, "mean_difference": 0.175, "mean_absolute_difference_as_percent_of_the_mean_size": 38.5, "mean_absolute_difference_in_changes_between_members_as_percent_of_their_mean_size": 14.3}, "rev-vdW-DF2 against r²SCAN+rVV10": {"on_each_member's_sign": {"agree": 2, "disagree": 0}, "on_each_pair's_order": {"agree": 1, "disagree": 0}, "mean_difference": -0.17, "mean_absolute_difference_as_percent_of_the_mean_size": 37.4, "mean_absolute_difference_in_changes_between_members_as_percent_of_their_mean_size": 9.5}, "RPBE against r²SCAN+rVV10": {"on_each_member's_sign": {"agree": 2, "disagree": 0}, "on_each_pair's_order": {"agree": 1, "disagree": 0}, "mean_difference": -0.45, "mean_absolute_difference_as_percent_of_the_mean_size": 98.9, "mean_absolute_difference_in_changes_between_members_as_percent_of_their_mean_size": 6.3}}}]}